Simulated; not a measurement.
{"formula": "RbNa2PtF8", "space_group": "P2/m", "property": "effective masses", "method": {"name": "r²SCAN without spin–orbit coupling or phonons, as the bare bands' conductivity masses, averaged over each edge's carriers at 300 K", "program": "The DFT code and BoltzTraP2 26.3.1"}, "notes": ["A carrier's mass is the harmonic mean over directions.", "The distance to the next band is the least at one k-point, among the states within 0.1 eV of the edge.", "The moments are held in their order, which a real crystal may have lost at 300 K. Another order, even of nearly the same energy, can halve or double a heavy mass.", "Values are capped at 50 mₑ. A heavier mass is only rough, and the interpolation's noise can make it far too light.", "The remaining notes are on the crystal's structure and ground state.", "The ground state's two gaps alone don't show whether spin–orbit coupling has inverted the bands.", "Where the moments lie on non-metals, the gap in r²SCAN can be far narrower than a hybrid functional's.", "With spin–orbit coupling a gap in r²SCAN is usually too narrow, unless the bands are inverted, so it needn't be nearer the real one than the gap without.", "r²SCAN can choose the wrong magnetic order, or give one to a crystal that really has none."], "caution": "Some of these results are doubtful; see the notes after them.", "structure": {"cell": {"a": 4.979, "b": 7.709, "c": 4.962, "beta": 91.18}, "sites": [["Rb", "1a", 0, 0, 0], ["Na", "2l", 0.5, 0.2814, 0.5], ["Pt", "1b", 0, 0.5, 0], ["F", "2m", 0.3048, 0, 0.4826], ["F", "2n", 0.2438, 0.5, 0.3116], ["F", "4o", 0.216, 0.3164, 0.8452]], "relaxed_in": "r²SCAN", "starting_structure": "a calculated one from the Alexandria database"}, "values": {"electron_mass_mₑ": 15, "electron_masses_by_direction_mₑ": {"along [101]": 5.3, "along [10−1]": "over 50", "along b": "over 50"}, "electron_density_of_states_mass_mₑ": 15, "effective_density_of_conduction_states_at_300_K_per_cm3": 1.5e+21, "distance_to_the_next_conduction_band_of_its_spin_eV": 2.58, "hole_mass_mₑ": 9.4, "hole_masses_by_direction_mₑ": {"along a": 4.5, "along c": 14, "along b": 37}, "hole_density_of_states_mass_mₑ": 9.8, "effective_density_of_valence_states_at_300_K_per_cm3": 7.7e+20, "distance_to_the_next_valence_band_of_its_spin_eV": 0.0}, "ground_state": {"method": "r²SCAN", "program": "dft", "energy_above_hull_meV_per_atom": 40, "magnetic_order": "antiferromagnetic"}, "notes_on_the_results": {"notes": ["Spin–orbit coupling, which is left out, takes much of r²SCAN's gap, so the real masses may be far from these, and even several times lighter.", "Electrons: 5.26 mₑ along [101], 75 along [10−1] and 7300 along b, with a harmonic mean of 14.7. Their density-of-states mass, with all bands and valleys, is 15.0 mₑ. At the edge's own wavevector, the next band of its spin lies 2.78 eV higher. Among the states within 0.1 eV of the edge, that vertical distance falls to about 2.58 eV.", "The gap of these bands, 0.52 eV, is well under HSE06's, 2.49, so their edges may be other states than the real ones, or have other shapes.", "The magnetic cell is twice as large as the crystal's primitive cell. That folds the bands, so the next band can be the same one, brought from another wavevector."], "on_the_method": {"known_error": "We have no test on magnets or on bands as narrow as its electrons' and holes', whose masses depend strongly on the functional, and whose real carriers often hop as small polarons."}}, "run_times": {"this_property": ["r²SCAN single point with band energies, 5 runs (24 atoms, 120 k-points, spin-polarised): from 31 s (bands at 40 k-points) to 2.6 min (bands at 320 k-points) on 16 vCPUs (Intel Xeon), summing to 7.7 min.", "BoltzTraP2, band interpolation and Boltzmann transport (24 atoms, 14 bands, 343 irreducible k-points): 13 s on 4 vCPUs (AMD EPYC).", "Together these used 2.1 vCPU-hours."]}}